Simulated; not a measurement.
{"formula": "CsMgF3", "space_group": "Pm-3m", "property": "band gap under pressure", "method": {"name": "r²SCAN, from cells of slightly less and more volume with the shape and atoms relaxed, at 0 K", "program": "dft", "known_error": "In our tests of r²SCAN on nine mostly stiff crystals without moments, the gap's dE/d ln V was on average 1.0 eV from the measured one and its dE/dP 7 meV per GPa, though a soft crystal's error per GPa can be many times that."}, "notes": ["The remaining notes are on the crystal's structure and ground state.", "A real form can lie above another if it is made at high pressure or temperature. DFT can also misrank two forms, as r²SCAN puts rutile above anatase, and hcp Co above bcc.", "The gap of a halide in r²SCAN is typically 25 to 35% too narrow, by our tests."], "caution": "The crystal's structure or ground state is in some doubt; see the notes after the results.", "values": {"gap_slope_with_pressure_meV_per_GPa": 99.4, "gap_slope_with_log_volume_eV": -7.25, "least_direct_gap_slope_with_log_volume_eV": -7.25, "hydrostatic_bulk_modulus_GPa": 72.9}, "structure": {"cell": {"a": 4.193}, "sites": [["Cs", "1a", 0, 0, 0], ["Mg", "1b", 0.5, 0.5, 0.5], ["F", "3c", 0, 0.5, 0.5]], "relaxed_in": "r²SCAN", "starting_structure": "a calculated one from the Materials Project"}, "ground_state": {"method": "r²SCAN", "program": "dft", "energy_above_hull_meV_per_atom": 48, "band_gap_eV": 8.0, "magnetic_order": "none"}, "notes_on_the_results": {"notes": ["With 2% less and more volume (steps of 0.02 in ln V), and the shape and atoms relaxed, the pressure changes by +1.53 and −1.39 GPa, which is a bulk modulus of 72.9 GPa.", "The r²SCAN gap changes by +146 meV when squeezed and by −144 meV when stretched, so dE/d ln V is −7.25 eV and dE/dP is 99.4 meV per GPa.", "The gap stays direct, so the least direct gap has nearly the same slope.", "The remaining notes are on the crystal's structure and ground state.", "Another structure of this formula, one from Alexandria in space group R-3m, lies 47 meV per atom below the crystal."]}, "run_times": {"this_property": ["r²SCAN relaxation in a fixed cell, 3 runs (5 atoms, 500 k-points, 1 step): 5 to 7 s each on 4 vCPUs (AMD EPYC), summing to 18 s.", "r²SCAN single point with band energies, 3 runs (5 atoms, 128 k-points, bands at 19 k-points): 5 s each on 4 vCPUs (AMD EPYC), summing to 15 s.", "Together these used 2.2 vCPU-minutes."]}}